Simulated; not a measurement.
{"formula": "V6O13", "space_group": "C2/m", "property": "vacancy", "of": {"defect": "V vacancy", "site": ["V", "4i", 0.1474, 0, 0.0019], "charge": 0}, "method": {"name": "r²SCAN+U (U = 1 eV on V) supercell, relaxed in a fixed cell", "program": "dft"}, "notes": ["It is in a ferromagnetic supercell of 95 atoms that repeats every 10.1 Å.", "No start put an electron or a hole on a chosen atom, so a lower state in which one is trapped may have been missed.", "With a U, the energy of elemental V has a shift that is fitted to measured formation enthalpies.", "In the compound the chemical potential of V is at most its element's, and wherever it is lower, the vacancy costs less by as much.", "An element's sites are numbered in the order in which the structure lists them.", "The remaining notes are on the crystal's structure and ground state.", "r²SCAN+U can choose the wrong magnetic order, or give one to a crystal that really has none.", "A U can give moments to a compound with one d electron that really has none, as it does the metal SrVO₃, and VO₂, whose ions really pair."], "caution": "The crystal's structure or ground state is in some doubt; see the notes after the results.", "values": {"formation_energy_with_its_atom_put_in_its_element_eV": 6.15, "the_same_with_no_atom_moved_eV": 9.64, "element_as": "V's fitted energy", "change_of_net_moment_muB": -5.0}, "structure": {"cell": {"a": 11.919, "b": 3.662, "c": 10.144, "beta": 100.83}, "sites": [["V", "4i", 0.0868, 0, 0.6385], ["V", "4i", 0.1474, 0, 0.0019], ["V", "4i", 0.2125, 0, 0.364], ["O", "2a", 0, 0, 0], ["O", "4i", 0.0607, 0, 0.4069], ["O", "4i", 0.1135, 0, 0.8033], ["O", "4i", 0.1772, 0, 0.1987], ["O", "4i", 0.2482, 0, 0.591], ["O", "4i", 0.3196, 0, 0.9991], ["O", "4i", 0.3806, 0, 0.3852]], "relaxed_in": "r²SCAN+U (U = 1 eV on V)", "starting_structure": "a measured one from the Crystallography Open Database"}, "ground_state": {"method": "r²SCAN+U", "program": "dft", "energy_above_hull_meV_per_atom": 0, "magnetic_order": "ferromagnetic", "kind_of_order_is_decided_in_this_method": false}, "notes_on_the_results": {"notes": ["Of the sites that DFT relaxed, the cheapest is V2.", "Relaxing moves the nearest atoms: 6 O by 0.01 to 0.35 Å outwards.", "The vacancy is set against the supercell relaxed without it, which lies 0.07 eV under the undistorted crystal. A learned potential (PET-OMat) gave DFT its first guesses, and found no other low minimum by pushing the atoms around this vacancy. From the undistorted crystal, DFT reached the same energy. Also relaxed: V3 from the undistorted crystal, 0.17 eV higher (its largest move is V's 0.35 Å); V3 from its first guess, 0.20 eV higher (its largest move is V's 0.34 Å); V1 from the undistorted crystal, 0.23 eV higher (its largest move is O's 0.35 Å and its shortest new contact is O–V at 1.56 Å); V1 from a pushed guess, 0.42 eV higher; V3 from a pushed guess, 0.42 eV higher; V1 from its first guess, 0.46 eV higher.", "The remaining notes are on the crystal's structure and ground state.", "The magnetic order is undecided, since the lowest states are too close to rank with confidence.", "The crystal comes out as a metal with its U, which suits insulators: a U favours moments, and an order of charges or orbitals that would open a gap can be missed."]}, "run_times": {"this_property": ["The learned potential PET-OMat, relaxations of a supercell with a vacancy (94 atoms, 3 defect positions): 3.9 min on 16 vCPUs (AMD EPYC).", "r²SCAN+U relaxation in a fixed cell, 9 runs (16 k-points, spin-polarised): from 5.4 min (95 atoms, 12 steps) to 13 min (94 atoms, 14 steps) on 16 vCPUs, summing to 73 min.", "r²SCAN+U single point, 5 runs (spin-polarised): from 10 s (19 atoms, 80 k-points) to 3.5 min (94 atoms, 16 k-points) on 16 vCPUs, summing to 9.1 min.", "r²SCAN+U single point, 2 runs (150 k-points, spin-polarised): 8.5 min (95 atoms) and 9.6 min (94 atoms) on 32 vCPUs (AMD EPYC).", "Together these used 33 vCPU-hours.", "Its runs, timed or not, include those on the perfect crystal, but not any shared ones behind its element's energy."]}}